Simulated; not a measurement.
{"formula": "Na5ErMo4O16", "space_group": "I4_1/a", "property": "phonon spectrum", "method": {"name": "harmonic phonons by finite displacements in r²SCAN", "program": "Our DFT code for the forces and phonopy 4.13 for the interpolation, with our own scripts for the force constants and sums", "known_error": "In our tests of r²SCAN on insulators without moments, the highest optical frequency at Γ, without any longitudinal shift, was typically 1.3% from the measured one (91 crystals) and the entropy at 298 K 1.2% (62), with nine in ten within about 6 and 4%, but one soft polar mode was 30% too low."}, "notes": ["The force constants are from frozen waves at 2 distinct wavevectors, on a superlattice that is at least 11 Å across.", "The LO–TO splitting is from Born charges and ε∞ found by perturbation theory in our DFT code with r²SCAN.", "The optical frequencies at Γ are without the shift of the longitudinal modes.", "The sums over the modes are given whether or not the crystal survives to each temperature, and leave out anharmonicity and thermal expansion.", "The sums also lack the part of the 4f electrons that are held in the core.", "An instability between the calculated wavevectors could be missed, as could a weak one to a uniform strain.", "The Debye temperature is that of a Debye spectrum with the same mean frequency, and can lie far from the usual one, which rests on the sound waves.", "The dispersion's lines are in the reciprocal axes of the conventional cell, and run from Γ up to the wave that doubles the primitive cell. A point with * is interpolated, which is least sure for the lowest branches, and can make a real mode imaginary. At ζ = 0 the longitudinal modes have their shift for that direction. Only the lowest and the highest modes are listed, and … stands for the rest.", "Wavevectors q are in the reciprocal axes of the conventional cell.", "Our tests of these vibrations against measurement had no crystal with a partly filled 4f shell in the core.", "The remaining notes are on the crystal's structure and ground state.", "Er is calculated as trivalent, with its 4f electrons held in the core, so their moment and levels are left out. Its PAW file is pslibrary's, regenerated with an added f projector that was set by agreement with VASP.", "The gap in r²SCAN is usually too narrow, but the 4f levels that are left out, above all Pr's and Tb's, can really lie inside a wide gap, and make the real one narrower still."], "values": {"has_imaginary_modes": false, "highest_frequency_cm-1": 952, "optical_frequencies_at_gamma_cm-1": [68, 74, 74, 76, 81, 83, 87, 88, 88, 98, 98, 98, 98, 99, 111, 114, 115, 115, 118, 118, 118, 121, 122, 124, 124, 129, 129, 131, 139, 141, 147, 147, 152, 157, 158, 158, 161, 165, 165, 168, 170, 174, 174, 176, 177, 177, 180, 185, 191, 191, 192, 192, 192, 194, 194, 195, 195, 196, 201, 201, 203, 204, 207, 209, 216, 216, 224, 225, 236, 241, 241, 244, 246, 246, 247, 250, 254, 254, 254, 254, 254, 277, 291, 291, 298, 313, 313, 323, 323, 333, 339, 339, 341, 341, 343, 349, 357, 357, 360, 361, 364, 364, 372, 372, 378, 382, 382, 385, 385, 385, 394, 400, 403, 403, 403, 403, 405, 405, 413, 416, 426, 753, 768, 768, 771, 778, 778, 794, 803, 804, 814, 814, 833, 834, 834, 846, 849, 849, 849, 870, 877, 882, 882, 896, 903, 925, 928, 928, 929, 934, 934, 936, 936], "highest_longitudinal_frequency_at_gamma_cm-1": 950, "frequencies_at_zone_boundary_cm-1": {"q = (0, 0, 1)": [50, 50, 65, 65, 72, 72, 76, 76, 77, 77, 84, 84, 98, 98, 103, 103, 112, 112, 113, 113, 118, 118, 120, 120, 123, 123, 124, 124, 131, 131, 135, 135, 143, 143, 148, 148, 150, 150, 160, 160, 168, 168, 170, 170, 173, 173, 178, 178, 178, 178, 182, 182, 183, 183, 190, 190, 198, 198, 198, 198, 208, 208, 209, 209, 213, 213, 216, 216, 218, 218, 221, 221, 224, 224, 242, 242, 246, 246, 252, 252, 255, 255, 269, 269, 286, 286, 298, 298, 317, 317, 334, 334, 335, 335, 342, 342, 342, 342, 352, 352, 352, 352, 359, 359, 374, 374, 375, 375, 383, 383, 386, 386, 395, 395, 396, 396, 399, 399, 408, 408, 411, 411, 425, 425, 763, 763, 765, 765, 782, 782, 803, 803, 818, 818, 836, 836, 838, 838, 838, 838, 850, 850, 879, 879, 894, 894, 897, 897, 929, 929, 930, 930, 932, 932, 946, 946]}, "dispersion_cm-1": {"(ζ, 0, 0)": {"ζ = 0": [0, 0, 0, 68, 74, 74, 76, 81, 83, 87, 87, 88, 98, 98, 98, 99, 99, 111, 114, "…", 929, 934, 934, 936, 936, 940], "ζ = 1/2*": [33, 33, 63, 65, 68, 69, 73, 81, 87, 87, 88, 91, 94, 97, 98, "…", 933, 934, 936, 941, 943], "ζ = 1": [50, 50, 65, 65, 72, 72, 76, 76, 77, 77, 84, 84, 98, 98, 103, 103, 112, 112, 113, 113, 118, 118, 120, 120, 123, 123, 124, 124, 131, 131, "…", 897, 897, 929, 929, 930, 930, 932, 932, 946, 946]}, "(ζ, ζ, 0)": {"ζ = 0": [0, 0, 0, 68, 74, 74, 76, 81, 83, 87, 87, 88, 98, 98, 98, 99, 99, 111, 114, "…", 929, 934, 934, 936, 936, 940], "ζ = 1/4*": [23, 28, 46, 63, 69, 76, 77, 81, 86, 86, 90, 91, 95, 96, 99, "…", 933, 935, 936, 939, 941], "ζ = 1/2*": [44, 44, 53, 53, 76, 76, 84, 84, 85, 85, 90, 90, 97, 97, 100, 100, 106, 106, 106, 106, 114, 114, 116, 116, 121, 121, 125, 125, 134, 134, "…", 898, 898, 926, 926, 930, 930, 935, 935, 942, 942]}, "(0, 0, ζ)": {"ζ = 0": [0, 0, 0, 68, 74, 74, 76, 81, 83, 87, 87, 87, 98, 98, 98, 98, 99, 111, 114, 115, 115, 118, 118, "…", 928, 928, 934, 934, 936, 936, 950], "ζ = 1/2*": [34, 34, 56, 57, 66, 66, 74, 80, 81, 81, 81, 86, 92, 92, 107, 107, 107, 112, 112, 112, 113, 114, "…", 929, 932, 935, 936, 936, 952], "ζ = 1": [50, 50, 65, 65, 72, 72, 76, 76, 77, 77, 84, 84, 98, 98, 103, 103, 112, 112, 113, 113, 118, 118, 120, 120, 123, 123, 124, 124, 131, 131, "…", 897, 897, 929, 929, 930, 930, 932, 932, 946, 946]}}, "density_of_states": {"bin_width_cm-1": 50, "percent_of_modes": [1, 8, 13, 15, 13, 6, 7, 11, 5, 0, 0, 0, 0, 0, 0, 4, 6, 5, 6, 0]}, "mean_frequency_cm-1": 356, "mean_frequency_by_element_cm-1": {"Na": 187, "Er": 128, "Mo": 290, "O": 439}, "debye_temperature_of_the_mean_frequency_K": 682, "widest_gap_cm-1": 325, "branch_groups": [{"branches": 84, "range_cm-1": [0, 271], "kinetic_energy_percent": {"O": 39, "Na": 35, "Mo": 20}}, {"branches": 40, "range_cm-1": [277, 428], "kinetic_energy_percent": {"O": 91}}, {"branches": 24, "range_cm-1": [753, 904], "kinetic_energy_percent": {"O": 82, "Mo": 17}}, {"branches": 8, "range_cm-1": [925, 952], "kinetic_energy_percent": {"O": 92}}], "zero_point_energy_meV_per_atom": 66.2, "vibrational_free_energy_meV_per_atom": {"50 K": 66, "100 K": 64, "200 K": 53, "298 K": 33, "600 K": -62, "1000 K": -243}, "vibrational_entropy_J_per_K_mol_atoms": {"50 K": 1.8, "100 K": 6.3, "200 K": 15.3, "298 K": 22.3, "600 K": 37.2, "1000 K": 49.2}, "isochoric_heat_capacity_J_per_K_mol_atoms": {"50 K": 3.8, "100 K": 9.7, "200 K": 16.0, "298 K": 19.1, "600 K": 22.9, "1000 K": 24.1}, "isochoric_specific_heat_at_298_K_J_per_g_K": 0.54, "mean_on_site_force_constant_N_per_m": {"Na": 52, "Er": 204, "Mo": 947, "O": 256}, "rms_displacement_along_one_axis_at_298_K_Å": {"Na": 0.123, "Er": 0.079, "Mo": 0.086, "O": 0.111}, "rms_displacement_along_one_axis_at_0_K_Å": {"Na": 0.067, "Er": 0.032, "Mo": 0.037, "O": 0.063}, "rms_displacement_by_axis_at_298_K_Å": {"Na": {"c": 0.115, "perpendicular to c": 0.127}, "Er": {"c": 0.081, "perpendicular to c": 0.078}, "Mo": {"c": 0.09, "perpendicular to c": 0.084}, "O": {"c": 0.111, "perpendicular to c": 0.112}}}, "structure": {"origin_choice": 2, "cell": {"a": 11.342, "c": 11.294}, "sites": [["Na", "4a", 0, 0.25, 0.125], ["Na", "16f", 0.12, 0.0455, 0.8444], ["Er", "4b", 0, 0.25, 0.625], ["Mo", "16f", 0.0927, 0.0678, 0.364], ["O", "16f", 0.0309, 0.3977, 0.2755], ["O", "16f", 0.061, 0.3621, 0.7875], ["O", "16f", 0.0817, 0.428, 0.5607], ["O", "16f", 0.1802, 0.4654, 0.9791]], "relaxed_in": "r²SCAN", "starting_structure": "a calculated one from the Materials Project"}, "ground_state": {"method": "r²SCAN", "program": "our DFT code", "energy_above_hull_meV_per_atom": 0, "magnetic_order_without_4f_moments": "none"}, "notes_on_the_results": {"notes": ["The zone's boundary is listed only where a wave doubles the cell. The softest mode there has 45% of its kinetic energy on Mo, 29% on O, 17% on Er and 10% on Na, and moves the atoms mostly perpendicular to c. O moves furthest."]}, "run_times": {"this_property": ["Our DFT code, r²SCAN single point (52 atoms, 16 k-points): 55 s on 4 vCPUs (Intel Xeon).", "Our DFT code, r²SCAN single point, 60 runs: from 16 s (52 atoms, 16 k-points) to 1.7 min (104 atoms, 2×2×2 k-mesh) on 16 vCPUs, summing to 46 min.", "Our DFT code, r²SCAN DFPT permittivity and Born charges with their ground state (52 atoms, 16 k-points): 5.8 min on 16 vCPUs (AMD EPYC).", "phonopy, phonon spectrum and thermal properties from given force constants (52 atoms): 25 s on 4 vCPUs (Intel Xeon).", "phonopy, phonon density of states from given force constants (52 atoms): 5 s on 4 vCPUs (AMD EPYC).", "phonopy, phonon dispersion from given force constants (52 atoms): 2 s on 4 vCPUs (AMD EPYC).", "Together these used 14 vCPU-hours."]}}